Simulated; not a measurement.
{"formula": "Mg2Ir2Al3", "space_group": "C2/m", "property": "Bader charges", "method": {"name": "r²SCAN, with Bader's analysis of the density", "program": "our DFT code", "known_error": "In our tests on over 100 crystals, our DFT code's and VASP's mean charges of an element differed by 0.01 e in the median, and by about 0.3 e at most, in perchlorates, where our DFT code's match a calculation with all the electrons."}, "notes": ["Sites are numbered by element in the order of the structure's list, and are given only where an element's atoms differ by 0.05 e or more.", "A Bader charge is not an oxidation state: in a salt it's usually smaller, and in an alloy it also counts how the atoms share the space.", "Our own script averages the atoms' charges, and gives any maximum of the density on a bond between two like atoms of a non-metal or metalloid to those atoms.", "Electrons between the atoms, as in an electride, count as an atom's unless the density has a maximum there.", "The values leave out spin–orbit coupling."], "structure": {"cell": {"a": 9.58, "b": 3.889, "c": 6.948, "beta": 113.18}, "sites": [["Mg", "4i", 0.348, 0, 0.1971], ["Ir", "4i", 0.3629, 0, 0.7914], ["Al", "2a", 0, 0, 0], ["Al", "4i", 0.1406, 0, 0.4439]], "relaxed_in": "r²SCAN", "starting_structure": "a calculated one from the Alexandria database"}, "values": {"mean_charges_e": {"Mg": 1.59, "Ir": -4.06, "Al": 1.64}, "charges_of_unlike_sites_e": {"Al1": 1.87, "Al2": 1.53}, "mean_basin_volumes_Å3": {"Mg": 6.3, "Ir": 38.9, "Al": 9.5}}, "ground_state": {"method": "r²SCAN", "program": "our DFT code", "energy_above_hull_meV_per_atom": 53, "magnetic_order": "none"}, "run_times": {"this_property": ["Our DFT code, r²SCAN single point with Bader charges (7 atoms, 810 k-points): 8 s on 16 vCPUs (AMD EPYC)."]}}